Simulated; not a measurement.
{"formula": "Tl2SnS3", "space_group": "C2/m", "property": "band gap under pressure", "method": {"name": "r²SCAN+rVV10, from cells of slightly less and more volume with the shape and atoms relaxed, at 0 K", "program": "dft", "known_error": "In our tests of r²SCAN on nine mostly stiff crystals without moments, the gap's dE/d ln V was on average 1.0 eV from the measured one and its dE/dP 7 meV per GPa, though a soft crystal's error per GPa can be many times that."}, "notes": ["The slopes leave out spin–orbit coupling, which can change them.", "The remaining notes are on the crystal's structure and ground state.", "A real form can lie above another if it is made at high pressure or temperature. DFT can also misrank two forms, as r²SCAN puts rutile above anatase, and hcp Co above bcc.", "Without spin–orbit coupling, a narrow gap in r²SCAN+rVV10 of a compound of Sb, Te, Hg or Tl can be too wide as well as too narrow.", "With spin–orbit coupling a gap in r²SCAN+rVV10 is usually too narrow, so it needn't be nearer the real one than the gap without."], "caution": "Some of these results are doubtful; see the notes after them.", "values": {"gap_slope_with_pressure_meV_per_GPa": -130, "gap_slope_with_log_volume_eV": 3.37, "least_direct_gap_slope_with_log_volume_eV": null, "hydrostatic_bulk_modulus_GPa": 25.8}, "structure": {"cell": {"a": 22.97, "b": 3.851, "c": 7.376, "beta": 93.69}, "sites": [["Tl", "4i", 0.0076, 0, 0.2535], ["Tl", "4i", 0.1614, 0, 0.7854], ["Sn", "4i", 0.3496, 0, 0.7224], ["S", "4i", 0.2172, 0, 0.2815], ["S", "4i", 0.4099, 0, 0.4742], ["S", "4i", 0.4139, 0, 0.9874]], "relaxed_in": "r²SCAN+rVV10", "starting_structure": "a measured one from the Crystallography Open Database"}, "ground_state": {"method": "r²SCAN+rVV10", "program": "dft", "energy_above_hull_meV_per_atom": 18, "band_gap_eV": 1.07, "band_gap_with_spin_orbit_eV": 0.84, "magnetic_order": "none"}, "notes_on_the_results": {"notes": ["With 2% less and more volume (steps of 0.02 in ln V), and the shape and atoms relaxed, the pressure changes by +0.55 and −0.48 GPa, which is a bulk modulus of 25.8 GPa. Each 1% of volume changes a by 0.54%, b by 0.14% and c by 0.26%, and the angles too.", "The r²SCAN+rVV10 gap changes by −67 meV when squeezed and by +67 meV when stretched, so dE/d ln V is 3.37 eV and dE/dP is −130.3 meV per GPa.", "The least direct gap changes by −19 meV when squeezed and by +30 meV when stretched. Those make no single slope. The squeezed side alone gives a dE/d ln V of 0.95 eV and the stretched side 1.52, and neither counts as a result.", "The remaining notes are on the crystal's structure and ground state.", "The crystal lies 18 meV per atom above another structure of this formula, one from our own calculations in space group Pnma."]}, "run_times": {"this_property": ["r²SCAN+rVV10 relaxation in a fixed cell, 9 runs (12 atoms, 120 k-points): from 13 s (4 steps) to 28 s (7 steps) on 16 vCPUs (AMD EPYC), summing to 3.2 min.", "r²SCAN+rVV10 single point with band energies, 3 runs (12 atoms, bands at 33 k-points): from 6 s (80 k-points) to 8 s (36 k-points) on 16 vCPUs (AMD EPYC), summing to 21 s.", "Together these used 58 vCPU-minutes."]}}